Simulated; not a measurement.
{"subject": "a clean grain boundary", "material": "Cu (fcc)", "boundary": "Σ31 (651)[-111] symmetric tilt boundary", "method": "Plane-wave PAW DFT in our DFT code, at 0 K, without vibrations or spin–orbit coupling. The cell is a periodic bicrystal of 104 atoms, with two equivalent boundaries about 12 Å apart. r²SCAN relaxed its atoms (to 0.01 eV/Å, from a shaken start in place of the program's test for saddles) and its third vector, with the other two held at r²SCAN's bulk lattice. The boundary's energy is the bicrystal's excess over the perfect crystal, on the same k-points in the plane. The work of separation is the energy to part one boundary into two faces in the same repeat, so it has no plastic work and no larger reconstruction. The faces are as the cut leaves them, and may keep part of the boundary. r²SCAN relaxed the faces on a coarser mesh, and their energy is on the bicrystal's. The values in PBEsol and RPBE are single points on r²SCAN's structures, scaled evenly to each method's own bulk volume. The bicrystal's mesh has 62 k-points, a Gaussian smearing of 0.15 eV is extrapolated to none, and the smooth cutoff's middle is 450 eV in r²SCAN, 450 eV in PBEsol and 450 eV in RPBE. The search for lower electronic states was on for these energies.", "search": "Potentials only proposed the structures. 513 trials, many with annealing, varied the grains' slide and the boundary's number of atoms, in repeats of up to 2 coincidence cells. Most ran on the learned potential NEP89, and the learned potential PET-MAD ranked the best. The first two searches, which were independent, ended on the same energy. r²SCAN relaxed 5 candidates, and this is the lowest that ended soundly, or the simplest within 0.003 J/m² plus 0.7% of it. The cut is the weakest that the potential found among 107 flat and wavy ones.", "lab_check": "This sort missed its lab check, of clean boundaries in metals. The median of three of our higher-energy boundaries stood for a polycrystal. The energies were measured hot, and ours are at 0 K. Works of separation are unchecked.", "our_tests": "These are of samples from all our crystals. Of 62 boundaries searched again, about three times as long and from other seeds, 4 fell by 3 to 5% in energy and no other by over 1%. In 30, grains 1.7 times as thick changed the energy by 1.3% on average (at most 6.5%), and the excess volume by 0.03 Å (10% of its mean). Relaxing 13 again, with no symmetry and the program's own tolerances and test for saddles, left 12 within 0.5%, while one grain of the other transformed. On six, VASP's r²SCAN was within 3% of our DFT code's in the work of separation, and in the energy within 4%, or 0.003 J/m² for a twin of 0.02.", "geometry": {"relation": "The upper grain is the lower one turned by 180° about the boundary's normal.", "disorientation_deg": 17.9, "lower_grain's_directions": {"x": "[-111]", "y": "[4 -7 11]"}, "r²SCAN_lattice_constants_A": [3.576, 3.576, 3.576], "in_series": ["symmetric tilt about [-111], at 17.9° (the tilt angle, which is 0° on (110))"]}, "boundary_energy_J_m2": {"r²SCAN": 0.793, "PBEsol": 0.825, "RPBE": 0.645}, "work_of_separation_J_m2": {"r²SCAN": 2.97, "PBEsol": 3.13, "RPBE": 2.08}, "agreement": "The methods agree on the sign of the boundary's energy, and span 23% of r²SCAN's value. The methods agree on the sign of the work of separation, and span 35% of r²SCAN's value.", "r²SCAN_form": {"about": "A bond joins atoms within 3.05 Å. An atom is disturbed if its nearest shells, of twelve or more atoms, lie, as a root mean square, over a tenth of the shortest bond from their places in either grain. A hole's radius is the distance from its middle to the nearest nucleus. Counts are for one boundary.", "excess_volume_A3_per_A2": 0.24, "repeat_in_coincidence_cells": 1, "repeat's_area_A2": 50.3, "the_boundary's_plane_is": "a mirror", "disturbed_atoms_per_nm2": 33.8, "net_bonds_missing_per_nm2": 7.9, "bonds_cut_in_separation_per_nm2": 59.6, "shortest_distances_A": {"bicrystal": {"Cu–Cu": 2.26}, "bulk": {"Cu–Cu": 2.53}}, "roomiest_hole's_radius_A": {"bicrystal": 2.0, "bulk": 1.79}}, "r²SCAN_sites": {"about": "The 12 most disturbed of the boundary's unlike sites, and then the bulk's.", "columns": ["element", "height_over_the_boundary_A", "in_each_repeat", "bonds", "shortest_bond_A", "mean_bond_A", "voronoi_volume_A3", "bader_charge_e"], "rows": [["Cu", 0.0, 1, 12, 2.36, 2.55, 11.4, -0.03], ["Cu", 1.13, 2, 10, 2.26, 2.47, 11.6, -0.04], ["Cu", 0.0, 1, 12, 2.41, 2.65, 12.9, 0.04], ["Cu", 1.59, 2, 12, 2.47, 2.66, 13.3, 0.05], ["Cu", 1.2, 2, 11, 2.39, 2.49, 11.4, -0.03], ["Cu", 0.0, 1, 12, 2.54, 2.59, 12.3, 0.0], ["Cu", 0.0, 1, 12, 2.51, 2.55, 11.7, 0.01], ["Cu", 2.35, 2, 11, 2.36, 2.49, 11.3, -0.02], ["Cu", 0.0, 1, 12, 2.48, 2.52, 11.3, 0.0], ["Cu", 1.48, 2, 12, 2.4, 2.6, 12.3, 0.0], ["Cu", 1.33, 2, 12, 2.51, 2.56, 11.8, 0.0], ["Cu", 2.9, 2, 12, 2.45, 2.58, 12.1, 0.02], ["Cu", "bulk", null, 12, 2.53, 2.53, 11.4, 0.0]]}, "r²SCAN_other_forms": [{"repeat_in_coincidence_cells": 1, "boundary_energy_J_m2": 0.79, "excess_volume_A3_per_A2": 0.21}, {"repeat_in_coincidence_cells": 2, "boundary_energy_J_m2": 0.798, "excess_volume_A3_per_A2": 0.23}], "r²SCAN_structure": {"about": "The relaxed bicrystal, in Cartesian Å. One boundary lies at z = 12.05, and the other at about 0.", "cell": [[6.193, 0.0, 0.0], [-2.064, 8.128, 0.0], [0.0, 0.0, 24.095]], "atoms": ["Cu 3.26 4.08 0.00", "Cu 1.16 5.57 0.00", "Cu -0.94 7.05 0.00", "Cu 5.18 0.37 0.00", "Cu 2.94 1.70 0.00", "Cu 1.13 3.32 1.13", "Cu -0.91 4.79 1.20", "Cu 3.21 6.27 1.26", "Cu 1.10 7.70 1.33", "Cu 0.98 0.94 1.48", "Cu 5.02 2.37 1.59", "Cu 3.17 3.92 2.35", "Cu 1.13 5.40 2.47", "Cu -0.95 6.84 2.60", "Cu 5.17 0.14 2.73", "Cu 3.01 1.54 2.90", "Cu 0.99 2.96 3.41", "Cu -0.98 4.45 3.59", "Cu 3.19 5.95 3.78", "Cu 1.09 7.38 3.95", "Cu 1.00 0.63 4.15", "Cu 5.07 2.07 4.33", "Cu 3.08 3.52 4.71", "Cu 1.09 5.00 4.91", "Cu -0.95 6.44 5.14", "Cu 3.11 7.89 5.33", "Cu 3.04 1.16 5.53", "Cu 0.96 2.58 5.81", "Cu -1.03 4.06 6.02", "Cu 3.17 5.55 6.24", "Cu 1.09 6.96 6.52", "Cu 1.02 0.24 6.72", "Cu 5.08 1.68 6.91", "Cu 3.04 3.12 7.14", "Cu 1.05 4.61 7.33", "Cu -0.94 6.06 7.71", "Cu 3.13 7.50 7.89", "Cu 3.04 0.75 8.09", "Cu 0.94 2.18 8.27", "Cu 5.10 3.68 8.46", "Cu 3.14 5.17 8.64", "Cu 1.12 6.59 9.15", "Cu -1.04 7.99 9.32", "Cu 5.07 1.29 9.45", "Cu 3.00 2.73 9.57", "Cu 0.96 4.21 9.70", "Cu -0.89 5.76 10.46", "Cu 3.15 7.18 10.56", "Cu 3.03 0.42 10.71", "Cu 0.92 1.86 10.78", "Cu 5.04 3.33 10.85", "Cu 3.00 4.81 10.92", "Cu 0.86 4.04 12.05", "Cu 2.97 2.55 12.05", "Cu 5.07 1.08 12.05", "Cu -1.05 7.75 12.05", "Cu 1.19 6.43 12.05", "Cu 3.00 4.81 13.18", "Cu 5.04 3.33 13.24", "Cu 0.92 1.86 13.31", "Cu 3.03 0.42 13.38", "Cu 3.15 7.18 13.53", "Cu -0.89 5.76 13.64", "Cu 0.96 4.21 14.40", "Cu 3.00 2.73 14.52", "Cu 5.07 1.29 14.65", "Cu -1.04 7.99 14.77", "Cu 1.12 6.59 14.95", "Cu 3.14 5.17 15.46", "Cu 5.10 3.68 15.64", "Cu 0.94 2.18 15.83", "Cu 3.04 0.75 16.00", "Cu 3.13 7.50 16.20", "Cu -0.94 6.06 16.38", "Cu 1.05 4.61 16.76", "Cu 3.04 3.12 16.96", "Cu 5.08 1.68 17.19", "Cu 1.02 0.24 17.38", "Cu 1.09 6.96 17.58", "Cu 3.17 5.55 17.85", "Cu -1.03 4.06 18.07", "Cu 0.96 2.58 18.29", "Cu 3.04 1.16 18.57", "Cu 3.11 7.89 18.77", "Cu -0.95 6.44 18.95", "Cu 1.09 5.00 19.19", "Cu 3.08 3.52 19.38", "Cu 5.07 2.07 19.76", "Cu 1.00 0.63 19.94", "Cu 1.09 7.38 20.14", "Cu 3.19 5.95 20.32", "Cu -0.98 4.45 20.50", "Cu 0.99 2.96 20.69", "Cu 3.01 1.54 21.20", "Cu 5.17 0.14 21.37", "Cu -0.95 6.84 21.50", "Cu 1.13 5.40 21.62", "Cu 3.17 3.92 21.75", "Cu 5.02 2.37 22.51", "Cu 0.98 0.94 22.61", "Cu 1.10 7.70 22.76", "Cu 3.21 6.27 22.83", "Cu -0.91 4.79 22.90", "Cu 1.13 3.32 22.96"]}, "run_times": ["search for the boundary's low forms, on the learned potential NEP89 (in LAMMPS) and the learned potential PET-MAD, 2 runs: 595 to 943 s each on 16 vCPUs (AMD EPYC).", "r²SCAN relaxation of the bulk, in our DFT code (1 atoms): 13 s on 16 vCPUs (AMD EPYC).", "r²SCAN relaxation of one form of the boundary, with single points of it and of the perfect crystal, in our DFT code, 3 runs (100 to 108 atoms): 375 to 531 s each on 16 vCPUs (AMD EPYC).", "r²SCAN relaxation of one form of the boundary, with single points of it and of the perfect crystal, in our DFT code, 2 runs (208 to 214 atoms): 411 to 947 s each on 32 vCPUs (AMD EPYC).", "r²SCAN single points of the bicrystal and the perfect crystal, in our DFT code, 3 runs (100 to 214 atoms): 729 to 2,596 s each on 32 vCPUs (AMD EPYC, Intel Xeon).", "search for the weakest cut, on the learned potential PET-MAD (104 atoms): 87 s on 16 vCPUs (AMD EPYC).", "r²SCAN relaxation and single point of the cleaved cell, in our DFT code (104 atoms): 745 s on 32 vCPUs (AMD EPYC).", "PBEsol relaxation of the bulk, in our DFT code (1 atoms): 12 s on 16 vCPUs (AMD EPYC).", "PBEsol single points of the bicrystal and the perfect crystal, in our DFT code (104 atoms): 754 s on 16 vCPUs (Intel Xeon).", "PBEsol single point of the cleaved cell, in our DFT code (104 atoms): 456 s on 32 vCPUs (AMD EPYC).", "RPBE relaxation of the bulk, in our DFT code (1 atoms): 13 s on 16 vCPUs (AMD EPYC).", "RPBE single points of the bicrystal and the perfect crystal, in our DFT code (104 atoms): 643 s on 16 vCPUs (AMD EPYC).", "RPBE single point of the cleaved cell, in our DFT code (104 atoms): 419 s on 32 vCPUs (AMD EPYC).", "r²SCAN single points of the bicrystal and the perfect crystal, in our DFT code, in which at least one calculation stopped for want of memory: 1,723 s on 32 vCPUs (AMD EPYC)."]}